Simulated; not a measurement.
{"formula": "BaCoTeO6", "space_group": "C2", "property": "orbital make-up of the electronic states", "method": {"name": "r²SCAN+U (U = 2.3 eV on Co), with Löwdin's projections of the states", "program": "our DFT code", "known_error": "In our tests on eleven compounds of Cr to Ni, VASP's U, which acts on other orbitals than our DFT code's, gave the d states 1 to 9 points more of the valence edge, in one made the lowest empty state another band's, and moved the d states' centre up by up to 0.4 eV and the anion's p down by up to 0.6 in the five where those were compared, while another choice of orbitals often changes a share by 10 to 60% of itself."}, "notes": ["Our DFT code projects the states on free atoms' orbitals, made orthogonal by Löwdin's method, and our own script averages over energy, so counts and shares are approximate.", "A shell's centre is the mean energy of the middle 80% of its filled states, over all its element's atoms, and its marks are the means around their 10% and 90% points. Its count includes its share of the bonds, so a formally empty shell has one too.", "What a shell has below the lowest energy that is counted, as in the 2s bands of N, O and F, is left out, so its count can be short.", "Energies are from the valence-band top, and states are counted down to −12 eV, or −17 for Ba 5p and Te 5s. A shell may have gaps between its marks, so its centre is a mean and needn't be a level. Weight in a distant band can pull a mark far out, and the centre too.", "The U lowers the filled states of the shell that it acts on and raises the empty ones, so these figures depend on its size.", "The shares of the highest filled and the lowest empty state are means over any states that are degenerate with them. Those within 0.3 eV can differ, since a flatter band nearby can outweigh that state.", "The rest of the states lies in shells that aren't named, such as most elements' outer s, or in no orbital, as between the atoms. Most metals' empty p shells aren't projected on, so their neighbours' counts and shares take in part of that weight.", "The empty d shell of Ba is projected on for the shares, and not for the counts.", "The d shell of Ba is wide enough to take in part of the neighbours' states, so its weight in the filled states can be too high.", "These states are calculated without spin–orbit coupling, which would split Ba 5p and Te 5p.", "The remaining notes are on the crystal's structure and ground state.", "The crystal's structure is within 0.1 Å of space group P312.", "In our tests on oxides, the gap in r²SCAN with a U missed measured ones by 0.5 eV on average, and was about as often too wide as too narrow.", "r²SCAN+U can choose the wrong magnetic order, or give one to a crystal that really has none.", "With a U, an order of the d orbitals can distort a crystal far more than it really does."], "caution": "The crystal's structure or ground state is in some doubt; see the notes after the results.", "structure": {"cell": {"a": 5.086, "b": 8.734, "c": 5.837, "beta": 90.56}, "sites": [["Ba", "2a", 0, 0, 0], ["Co", "2b", 0, 0.6698, 0.5], ["Te", "2b", 0, 0.3325, 0.5], ["O", "4c", 0.1124, 0.5029, 0.6855], ["O", "4c", 0.1875, 0.8032, 0.685], ["O", "4c", 0.1967, 0.1903, 0.6862]], "relaxed_in": "r²SCAN+U (U = 2.3 eV on Co)", "starting_structure": "a calculated one from the Alexandria database"}, "values": {"filled_shells": {"Ba 5p": {"electrons_per_atom": 5.9, "centre_eV": -10.06, "lower_mark_eV": -10.3, "upper_mark_eV": -8.5}, "Co 3d": {"electrons_per_atom": 6.9, "centre_eV": -3.16, "lower_mark_eV": -5.6, "upper_mark_eV": -0.5}, "Te 5s": {"electrons_per_atom": 0.7, "centre_eV": -8.96, "lower_mark_eV": -10.2, "upper_mark_eV": -7.0}, "Te 5p": {"electrons_per_atom": 1.2, "centre_eV": -5.03, "lower_mark_eV": -5.8, "upper_mark_eV": -2.5}, "O 2p": {"electrons_per_atom": 5.0, "centre_eV": -2.34, "lower_mark_eV": -5.6, "upper_mark_eV": -0.5}}, "shares_within_0.3_eV_of_the_valence_band_top_percent": {"O 2p": 70, "Co 3d": 28, "Ba 5d": 1, "the rest": 2}, "shares_within_0.3_eV_of_the_conduction_band_bottom_percent": {"Co 3d": 65, "O 2p": 29, "Ba 5d": 1, "Te 5p": 1, "the rest": 3}, "shares_of_the_highest_filled_state_percent": {"O 2p": 70, "Co 3d": 28, "Te 5p": 1, "the rest": 2}, "shares_of_the_lowest_empty_state_percent": {"Co 3d": 79, "O 2p": 17, "Ba 5d": 1, "Te 5p": 1, "Te 5s": 1, "the rest": 1}}, "ground_state": {"method": "r²SCAN+U", "program": "our DFT code", "energy_above_hull_meV_per_atom": 3, "magnetic_order": "antiferromagnetic"}, "notes_on_the_results": {"notes": ["The highest energy at which Ba 5p holds most of the states is −9.87 eV, and the next band begins 0.35 eV above that.", "The remaining notes are on the crystal's structure and ground state.", "The crystal's relaxation began in space group P312 with 9 atoms in the primitive cell, and didn't keep that symmetry.", "The electrons with a U may settle in several states, and this is the lowest that a search found in this cell."]}, "run_times": {"this_property": ["Our DFT code, r²SCAN+U single point with density of states, 2 runs (18 atoms, 96 k-points, 768-point k-mesh for the density of states, spin-polarised): 81 to 97 s each on 16 vCPUs (AMD EPYC).", "Of these, the runs added for the analysis of the shells (methods run: r²SCAN+U) used 26 vCPU-minutes.", "Of these, the runs added for the analysis of the band edges (methods run: r²SCAN+U) used 22 vCPU-minutes.", "A calculation may also rest on runs that weren't added for it."]}}